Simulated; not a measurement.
{"formula": "Cu10ZnFe4Sn5S20", "space_group": "I-42m", "property": "effective masses", "method": {"name": "r²SCAN without spin–orbit coupling or phonons, as the bare bands' conductivity masses, averaged over each edge's carriers at 300 K", "program": "The DFT code and BoltzTraP2 26.3.1", "known_error": "We have no test on magnets, whose masses depend strongly on the functional."}, "notes": ["A carrier's mass is the harmonic mean over directions.", "The distance to the next band is the least at one k-point, among the states within 0.1 eV of the edge.", "The moments are held in their order, which a real crystal may have lost at 300 K. Another order, even of nearly the same energy, can halve or double a heavy mass.", "Values are capped at 50 mₑ. A heavier mass is only rough, and the interpolation's noise can make it far too light.", "The calculated cell is nearly 10 copies of a smaller one. That folds the bands, so the next band can be the same one, brought from another wavevector.", "The remaining notes are on the crystal's structure and ground state.", "r²SCAN can choose the wrong magnetic order, or give one to a crystal that really has none."], "caution": "Some of these results are doubtful; see the notes after them.", "structure": {"cell": {"a": 5.439, "c": 53.36}, "sites": [["Cu", "4d", 0, 0.5, 0.25], ["Cu", "8h", 0, 0.5, 0.0505], ["Cu", "8h", 0, 0.5, 0.1502], ["Zn", "2a", 0, 0, 0], ["Fe", "4e", 0, 0, 0.2001], ["Fe", "4e", 0, 0, 0.3997], ["Sn", "2b", 0, 0, 0.5], ["Sn", "4e", 0, 0, 0.1004], ["Sn", "4e", 0, 0, 0.2999], ["S", "8i", 0.2389, 0.2389, 0.1737], ["S", "8i", 0.239, 0.239, 0.7735], ["S", "8i", 0.2387, 0.2387, 0.3733], ["S", "8i", 0.2396, 0.2396, 0.5739], ["S", "8i", 0.2424, 0.2424, 0.9732]], "relaxed_in": "r²SCAN", "starting_structure": "a calculated one from the Materials Project"}, "values": {"electron_mass_mₑ": 0.62, "electron_masses_by_direction_mₑ": {"in the ab plane": 0.41, "along c": "over 50"}, "electron_density_of_states_mass_mₑ": 0.75, "effective_density_of_conduction_states_at_300_K_per_cm3": 1.6e+19, "distance_to_the_next_conduction_band_of_its_spin_eV": 0.03, "hole_mass_mₑ": 1.6, "hole_masses_by_direction_mₑ": {"in the ab plane": 1.1, "along c": "over 50"}, "hole_density_of_states_mass_mₑ": 3.0, "effective_density_of_valence_states_at_300_K_per_cm3": 1.3e+20, "distance_to_the_next_valence_band_of_its_spin_eV": 0.0}, "ground_state": {"method": "r²SCAN", "program": "dft", "energy_above_hull_meV_per_atom": 17, "magnetic_order": "antiferromagnetic"}, "notes_on_the_results": {"notes": ["Electrons: 0.41 mₑ in the ab plane and 51 along c, with a harmonic mean of 0.62. Their density-of-states mass, with all bands and valleys, is 0.75 mₑ. At the edge's own wavevector, the next band of its spin lies 0.08 eV higher. Among the states within 0.1 eV of the edge, that vertical distance falls to about 0.03 eV.", "Holes: 1.06 mₑ in the ab plane and over 1200 along c, with a harmonic mean of 1.59. Their density-of-states mass, with all bands and valleys, is 2.99 mₑ. Two bands of one spin meet at the edge, to within 5 meV.", "The gap of these bands, 0.46 eV, is well under HSE06's, 1.44, but HSE06 can overstate the gaps of such compounds, so either may be the nearer.", "The real crystal may be a metal, without these band edges.", "The remaining notes are on the crystal's structure and ground state.", "Without a U, the gap in r²SCAN of a compound with moments on an open d shell can be several times too narrow."]}, "run_times": {"this_property": ["r²SCAN single point with band energies, 12 runs (80 atoms, 50 k-points, spin-polarised): from 11 min (bands at 1 k-point) to 42 min (bands at 104 k-points) on 16 vCPUs (Intel Xeon), summing to 5.4 h.", "BoltzTraP2, band interpolation and Boltzmann transport (80 atoms, 38 bands, 268 irreducible k-points): 11 s on 4 vCPUs (AMD EPYC).", "Together these used 86 vCPU-hours."]}}